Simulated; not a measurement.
{"formula": "KLuW2O8", "space_group": "C2/c", "property": "sound speeds, the Debye temperature, and rough estimates of the thermal conductivity", "method": {"name": "Christoffel's equation for sound, starting from the crystal as relaxed in LAK", "program": "VASP 6.6.1", "run_in": "LAK", "by_quantity": ["Debye temperature, longitudinal speed of sound, transverse speed of sound: LAK, from the elastic constants"], "in_general": "The elastic constants, from strained cells in the ground state's own method, give the speeds and the Debye temperature. Cahill's model gives the conductivity of a glass, and Slack's formula a rough one for the crystal, with no scattering calculated and the anharmonicity guessed from Poisson's ratio. In our test on 51 measured crystals, with r²SCAN's elastic constants, Slack's was typically off by a factor of 2.6, either way. The ground state's own program gives the stresses. Our own scripts fit the elastic constants to them, and apply the published formulas."}, "values": {"longitudinal_sound_speed_of_a_polycrystal_in_km/s": 4.56, "shear_sound_speed_of_a_polycrystal_in_km/s": 2.25, "Debye_mean_of_the_sound_speeds_in_km/s": 2.47, "highest_sound_speed_in_any_direction_in_km/s": 5.43, "lowest_sound_speed_in_any_direction_in_km/s": 1.24, "acoustic_impedance_of_a_polycrystal_in_MRayl": 34.2, "Debye_temperature_from_the_elastic_constants_in_K": 312, "least_lattice_thermal_conductivity_at_300_K_by_Cahill's_model_in_W/(m_K)": 0.83, "lattice_thermal_conductivity_at_300_K_by_Slack's_formula_in_W/(m_K)": 1.2}, "structure": {"cell": {"a": 10.72, "b": 10.266, "c": 7.601, "beta": 131.16}, "sites": [["K", "4e", 0, 0.2008, 0.25], ["Lu", "4e", 0, 0.7735, 0.25], ["W", "8f", 0.1979, 0.4973, 0.2386], ["O", "8f", 0.0229, 0.3911, 0.9668], ["O", "8f", 0.1255, 0.0839, 0.6882], ["O", "8f", 0.1926, 0.4203, 0.4435], ["O", "8f", 0.2218, 0.1562, 0.1203]], "relaxed_in": "LAK", "starting_structure": "a measured one from the Crystallography Open Database"}, "notes_on_the_results": {"notes": ["Sound, from the elastic constants by VASP's LAK: in a polycrystal 4.56 km/s lengthwise and 2.25 in shear, from a bulk modulus of 106 GPa, a shear modulus of 37.8 GPa and a density of 7.49 g/cm³. Its acoustic impedance is 34.2 MRayl.", "The three waves' speeds in km/s are 4.25, 2.83 and 1.60 along a; 5.03, 3.08 and 1.24 along b; 4.43, 2.92 and 2.43 along c. Over all directions they range from 1.24 to 5.43.", "Debye temperature: 312 K, from a mean speed of 2.47 km/s, which is over the single crystal's directions and weights the slowest waves most.", "Cahill's model gives 0.83 W/(m K) at 300 K for the conductivity that its lattice would have as a glass, which is roughly the least that it could have.", "Slack's formula gives 1.2 W/(m K) at 300 K, for 24 atoms in the primitive cell and a Grüneisen parameter of 2.05, which is only guessed from Poisson's ratio, 0.34. No scattering of phonons was calculated."]}, "run_times": {"this_calculation": ["The learned potential PET-OMat, finite-difference Hessian to precondition DFT's relaxation, 9 runs (24 atoms): 10 to 19 s each on 4 vCPUs (AMD EPYC), summing to 2.6 min.", "VASP, LAK relaxation in a fixed cell for the elastic constants, 5 runs (24 atoms, 60 k-points): from 14 min (3 steps) to 24 min (5 steps) on 16 vCPUs, summing to 1.7 h.", "VASP, LAK relaxation in a fixed cell for the elastic constants, 4 runs (24 atoms, 60 k-points): from 26 min to 36 min (both of those: 7 steps) on 32 vCPUs, summing to 2.1 h.", "Together these used 94 vCPU-hours."]}}